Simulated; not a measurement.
{"formula": "C13H10BrClN2PdS", "space_group": "P-1", "property": "relaxed structure and formation energy", "method": {"name": "r²SCAN+rVV10", "program": "dft", "known_error": "On molecular and organic crystals with hydrogen in our tests, none with a Hubbard U, it put 14 formation energies 0.1 eV per atom below their measured enthalpies, and made volumes 5% too small, on average. Its competing phases and elements may have used any of our builds. Put on one zero, their energies agreed within 0.13 meV per atom in nine of ten, but about one magnetic run in fifty ended in another state."}, "notes": ["The hull is built from a list of measured and predicted phases of these elements, in the same method. Most of those were relaxed by a learned potential and then loosely by DFT, which in a few left the potential's cell as it was.", "In our tests the cohesive energies of 22 transition metals missed by 0.4 eV per atom on average, and a compound carries its elements' errors in proportion.", "The formation energy leaves out zero-point energy, which matters with so much hydrogen.", "The cohesive energy is relative to free atoms, and not to free molecules.", "An organic compound can lie far above the hull and still keep, since its bonds change only over high barriers.", "The groups are judged by their atoms' distances, and leave out bonds to metals.", "A label such as N1 counts that element's sites, in the structure's order.", "Our list of phases has no other structure of this formula, so none was compared."], "caution": "Some of these results are doubtful; see the notes after them.", "structure": {"cell": {"a": 7.195, "b": 8.803, "c": 11.229, "alpha": 106.59, "beta": 92.91, "gamma": 97.86}, "sites": [["N", "2i", 0.2223, 0.0835, 0.0174], ["N", "2i", 0.2641, 0.9423, 0.9807], ["H", "2i", 0.0852, 0.4403, 0.3696], ["H", "2i", 0.0791, 0.4677, 0.8581], ["H", "2i", 0.1384, 0.3616, 0.1445], ["H", "2i", 0.1892, 0.9784, 0.3907], ["H", "2i", 0.2227, 0.381, 0.9478], ["H", "2i", 0.2558, 0.0845, 0.7984], ["H", "2i", 0.2688, 0.3685, 0.7918], ["H", "2i", 0.3205, 0.961, 0.5798], ["H", "2i", 0.3985, 0.6862, 0.5151], ["H", "2i", 0.4296, 0.5383, 0.6718], ["Pd", "2i", 0.2842, 0.8167, 0.1006], ["C", "2i", 0.1181, 0.3224, 0.3236], ["C", "2i", 0.134, 0.2121, 0.3896], ["C", "2i", 0.1456, 0.2776, 0.1981], ["C", "2i", 0.1781, 0.0594, 0.335], ["C", "2i", 0.1899, 0.1253, 0.1413], ["C", "2i", 0.2074, 0.0138, 0.21], ["C", "2i", 0.2199, 0.4423, 0.8761], ["C", "2i", 0.2934, 0.9654, 0.7692], ["C", "2i", 0.3035, 0.8801, 0.8564], ["C", "2i", 0.3276, 0.8947, 0.6473], ["C", "2i", 0.3537, 0.7259, 0.8208], ["C", "2i", 0.3724, 0.74, 0.6111], ["C", "2i", 0.388, 0.6563, 0.698], ["S", "2i", 0.389, 0.6252, 0.9351], ["Br", "2i", 0.3251, 0.6887, 0.2635], ["Cl", "2i", 0.0954, 0.2651, 0.5463]], "relaxed_in": "r²SCAN+rVV10", "before_relaxation": {"source": "a measured one from the Crystallography Open Database", "space_group": "P-1", "cell": {"a": 7.46, "b": 8.919, "c": 11.209, "alpha": 106.43, "beta": 93.49, "gamma": 96.42}, "sites": [["N", "2i", 0.2246, 0.083, 0.0112], ["N", "2i", 0.2683, 0.9445, 0.9761], ["H", "2i", 0.0854, 0.4154, 0.3557], ["H", "2i", 0.1113, 0.4842, 0.8585], ["H", "2i", 0.1364, 0.3439, 0.1447], ["H", "2i", 0.1837, 0.9884, 0.3763], ["H", "2i", 0.2235, 0.3983, 0.9352], ["H", "2i", 0.2613, 0.067, 0.787], ["H", "2i", 0.2639, 0.3893, 0.798], ["H", "2i", 0.3252, 0.95, 0.5843], ["H", "2i", 0.4009, 0.6986, 0.5272], ["H", "2i", 0.4317, 0.5634, 0.6724], ["Pd", "2i", 0.2845, 0.8197, 0.0968], ["C", "2i", 0.1158, 0.3161, 0.3168], ["C", "2i", 0.1319, 0.2091, 0.3822], ["C", "2i", 0.1458, 0.2734, 0.1914], ["C", "2i", 0.1753, 0.0583, 0.3289], ["C", "2i", 0.1902, 0.1232, 0.1364], ["C", "2i", 0.2059, 0.0146, 0.2039], ["C", "2i", 0.2285, 0.4551, 0.8742], ["C", "2i", 0.2943, 0.9659, 0.7646], ["C", "2i", 0.3068, 0.8828, 0.852], ["C", "2i", 0.3321, 0.8953, 0.6435], ["C", "2i", 0.3581, 0.7311, 0.8173], ["C", "2i", 0.3796, 0.7451, 0.6095], ["C", "2i", 0.3958, 0.6634, 0.6954], ["S", "2i", 0.3919, 0.6305, 0.9321], ["Br", "2i", 0.3078, 0.6864, 0.2549], ["Cl", "2i", 0.0937, 0.2623, 0.5393]]}}, "values": {"formation_energy_eV_per_atom": 0.018, "energy_above_hull_meV_per_atom": 343, "cohesive_energy_eV_per_atom": 4.93, "band_gap_eV": 1.58, "gap_is_direct": false, "least_direct_gap_eV": 1.6, "density_g_per_cm3": 2.21, "volume_Å3_per_atom": 11.59, "magnetic_order": "none", "covalent_groups_of_non_metals_per_formula_unit": {"C13H10ClN2S": 1}, "dimensions_of_bonding": 0, "is_polar": false, "nearest_neighbours_Å": {"H–C": 1.08, "N–N": 1.28, "N–C": 1.37, "C–C": 1.38, "C–Cl": 1.73, "C–S": 1.78, "N–Pd": 1.98, "Pd–Br": 2.43}, "neighbours": {"N1": "1 N at 1.28 Å and 1 C at 1.37 Å (N–N–C 112°)", "N2": "1 N at 1.28 Å, 1 C at 1.40 Å (N–N–C 119°) and 1 Pd at 1.98 Å", "H1, H2, H3, H4, H5, H6, H7, H8, H9 and H10": "1 C at 1.08 to 1.09 Å", "Pd": "1 N at 1.98 Å, 1 C at 1.98 Å (N–Pd–C 80°), 1 S at 2.36 Å and 1 Br at 2.43 Å [PdNCSBr square, angles 80 to 99°]", "C1, C3, C4, C8, C10, C12 and C13": "1 H at 1.08 Å and 2 C at 1.38 to 1.40 Å (C–C–C 118 to 121°)", "C2": "2 C at 1.39 and 1.40 Å (123° apart) and 1 Cl at 1.73 Å", "C5 and C9": "1 N at 1.37 to 1.40 Å and 2 C at 1.40 to 1.43 Å", "C6": "2 C at 1.38 and 1.43 Å (118° apart) and 1 Pd at 1.98 Å", "C7": "3 H at 1.09 Å and 1 S at 1.81 Å", "C11": "2 C at 1.39 and 1.40 Å (120° apart) and 1 S at 1.78 Å", "S": "2 C at 1.78 and 1.81 Å (102° apart) and 1 Pd at 2.36 Å", "Br": "1 Pd at 2.43 Å", "Cl": "1 C at 1.73 Å"}, "lowest_mixture_of_other_formulas": [{"formula": "C", "share_of_atoms": 0.431}, {"formula": "NH4Br", "space_group": "P-43m", "share_of_atoms": 0.207, "formation_energy_eV_per_atom": -0.6, "structure_is_from": "the Materials Project"}, {"formula": "NH4Cl", "space_group": "P-43m", "share_of_atoms": 0.207, "formation_energy_eV_per_atom": -0.706, "structure_is_from": "the Materials Project"}, {"formula": "CH4", "space_group": "I-43m", "share_of_atoms": 0.086, "formation_energy_eV_per_atom": -0.258, "structure_is_from": "the Materials Project"}, {"formula": "PdS", "space_group": "P4_2/m", "share_of_atoms": 0.069, "formation_energy_eV_per_atom": -0.469, "structure_is_from": "the Materials Project"}], "energy_above_that_mixture_meV_per_atom": 343}, "measured": ["Measured at 298 K: a = 7.460 Å, b = 8.919 Å, c = 11.209 Å, α = 106.43°, β = 93.49° and γ = 96.42° (Singh et al., Crystal Growth & Design, 2011; COD 4500231). The relaxed volume is 5.0% smaller. In the measured cell, the relaxed fractional coordinates put every atom but H within 0.16 Å of its measured place, and every H within 0.27 Å. A measured place of H is often rough, above all where it was found with X-rays, which hardly see H and put it too near the atom that it is bonded to."], "notes_on_the_results": {"notes": ["DFT reaches this structure both by itself and after a learned potential has taken the relaxation's first steps. No distortion of lower symmetry was looked for, except any that an order of spins or orbitals brings, so the crystal may be unstable against one.", "The strongest bonds, judged by their lengths, form separate PdC₁₃N₂H₁₀SBrCl groups, and the shortest contact between those is H–H at 2.32 Å. Between atoms other than H it is N–N at 3.29 Å.", "The formation energy is relative to N₂ molecules, H₂ molecules, fcc Pd (ferromagnetic in r²SCAN+rVV10, unlike the real metal; the moments lower that metal by about 10 meV per Pd atom), graphite, orthorhombic S₈, solid Br₂ and Cl₂ molecules.", "No moments survive from a start with parallel spins.", "The band gap is indirect, from the zone-boundary point k = (0, 0, 0.5) to Γ. At their nearest, the two edges' k-points lie 0.29 Å⁻¹ apart. The least direct gap lies at a point near k = (0.02, 0.09, 0.32). Here k is in the reciprocal axes of the conventional cell.", "In our tests on crystals of molecules, so narrow a gap in r²SCAN+rVV10 was typically 25 to 40% narrower than HSE06's."]}, "run_times": {"relaxation_and_ground_state": ["The learned potential PET-MAD, first guess at the structure, which DFT may not use (58 atoms): 52 s on 4 vCPUs (AMD EPYC).", "r²SCAN+rVV10 single point, 2 runs (58 atoms, 18 k-points, spin-polarised): 18 to 25 s each on 16 vCPUs (AMD EPYC).", "r²SCAN+rVV10 relaxation, 4 runs (58 atoms): from 15 s (18 k-points, 2 steps) to 38 s (12 k-points, 11 steps) on 16 vCPUs (AMD EPYC), summing to 1.9 min.", "r²SCAN+rVV10 single point with band energies, 3 runs (58 atoms, 18 k-points): from 11 s (bands at 15 k-points) to 26 s (bands at 81 k-points) on 16 vCPUs (AMD EPYC), summing to 58 s.", "Together these used 61 vCPU-minutes."]}}